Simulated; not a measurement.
{"formula": "CeCuTeS", "space_group": "P2_1/c", "property": "relaxed structure and formation energy", "method": {"name": "r²SCAN", "program": "dft", "known_error": "On compounds other than oxides and halides in our tests, it missed measured formation enthalpies by 0.06 eV per atom and volumes by 1.6% on average. Its competing phases and elements may have used any of our builds. Put on one zero, their energies agreed within 0.13 meV per atom in nine of ten, but about one magnetic run in fifty ended in another state."}, "notes": ["A learned potential took the relaxation's first steps, and DFT finished it. No distortion of lower symmetry was looked for, except any that an order of spins or orbitals brings, so the crystal may be unstable against one.", "The values with spin–orbit coupling rest on a further run, with no atom moved and the spins started along c. All the others leave it out.", "The hull is built from a list of measured and predicted phases of these elements, in the same method. Most of those were relaxed by a learned potential and then loosely by DFT, which in a few left the potential's cell as it was.", "In our tests the cohesive energies of 22 transition metals missed by 0.4 eV per atom on average, and a compound carries its elements' errors in proportion.", "The formation energy is relative to fcc Ce, fcc Cu, trigonal Te and orthorhombic S₈.", "Our list of phases has no other structure of this formula, so none was compared.", "r²SCAN leaves the 4f electron of trivalent Ce at the Fermi level, which can make an insulator a metal. A partly filled 4f shell has several states in r²SCAN, and a calculation can end in one that is up to 0.1 eV per atom above the lowest.", "Beside the open 4f shell of trivalent Ce, Eu or Yb, the gap in r²SCAN usually opens at the 4f levels, and was 4 to 8 times too narrow in our tests on five oxides.", "r²SCAN can choose the wrong magnetic order, or give one to a crystal that really has none.", "The moment on Ce is the spin alone, without the orbital moment, which opposes the spin and is usually larger."], "values": {"formation_energy_eV_per_atom": -1.436, "energy_above_hull_meV_per_atom": 0, "cohesive_energy_eV_per_atom": 4.71, "band_gap_eV": 0.44, "gap_is_direct": true, "least_direct_gap_eV": 0.44, "density_g_per_cm3": 6.5, "volume_Å3_per_atom": 23.22, "magnetic_order": "ferromagnetic", "kind_of_order_is_decided_in_this_method": true, "net_moment_μB_per_formula_unit": 1.0, "formation_energy_with_spin_orbit_eV_per_atom": -1.429, "band_gap_with_spin_orbit_eV": 0.38, "dimensions_of_bonding": 3, "is_polar": false, "nearest_neighbours_Å": {"Cu–S": 2.29, "Cu–Te": 2.63, "Ce–S": 2.85}, "neighbours": {"Ce": "4 S at 2.85 to 3.02 Å, 4 Te at 3.26 to 3.61 Å, 3 Cu (1 at 3.44, 1 at 3.54 and 1 at 3.62 Å) and 1 Ce at 3.94 Å", "Cu": "1 S at 2.29 Å, 1 Cu at 2.60 Å, 3 Te (1 at 2.63, 1 at 2.64 and 1 at 2.69 Å) and 3 Ce (1 at 3.44, 1 at 3.54 and 1 at 3.62 Å) [CuSTe₃ tetrahedron, angles 102 to 122°]", "Te": "3 Cu (1 at 2.63, 1 at 2.64 and 1 at 2.69 Å) and 4 Ce at 3.26 to 3.61 Å", "S": "1 Cu at 2.29 Å and 4 Ce at 2.85 to 3.02 Å"}, "lowest_mixture_of_other_formulas": [{"formula": "Ce2S3", "space_group": "Pnma", "share_of_atoms": 0.417, "formation_energy_eV_per_atom": -2.422, "structure_is_from": "the Materials Project"}, {"formula": "Cu7Te4", "space_group": "P-3m1", "share_of_atoms": 0.252, "formation_energy_eV_per_atom": -0.081, "structure_is_from": "OQMD"}, {"formula": "Ce10Te19", "space_group": "P4_2/n", "share_of_atoms": 0.242, "formation_energy_eV_per_atom": -1.575, "structure_is_from": "the Materials Project"}, {"formula": "Cu", "share_of_atoms": 0.09}], "energy_above_that_mixture_meV_per_atom": -26}, "structure": {"cell": {"a": 6.443, "b": 7.729, "c": 7.486, "beta": 94.71}, "sites": [["Ce", "4e", 0.14, 0.0249, 0.2774], ["Cu", "4e", 0.4292, 0.6533, 0.4567], ["Te", "4e", 0.3793, 0.11, 0.7216], ["S", "4e", 0.0926, 0.727, 0.4997]], "relaxed_in": "r²SCAN", "before_relaxation": {"source": "a guess, made by putting other elements into another crystal's structure, and relaxing or resizing it with learned potentials", "space_group": "P2_1/c", "cell": {"a": 6.443, "b": 7.715, "c": 7.442, "beta": 94.63}, "sites": [["Ce", "4e", 0.14, 0.0287, 0.2777], ["Cu", "4e", 0.4291, 0.6546, 0.4579], ["Te", "4e", 0.3793, 0.1079, 0.7204], ["S", "4e", 0.0917, 0.7272, 0.5005]]}}, "notes_on_the_results": {"notes": ["Through its 4 Te and 4 S, Ce shares faces with 3 Ce, edges with 4 Ce and 5 Cu, and corners with 6 Ce and 6 Cu. Through its 3 Te and 1 S, Cu shares edges with 5 Ce and 1 Cu, and corners with 6 Ce and 4 Cu (Cu–Te–Cu 100 to 145°).", "The relaxed crystal is itself among the listed phases, one built by analogy with a form of LaCuTeS.", "The band gap is direct, at Γ. Both edges of the gap belong to the majority spin.", "Spin–orbit coupling changes the gap by at most a third, and on average narrows the direct gaps by under a third of the least one, so the bands are taken not to be inverted by it."]}, "run_times": {"relaxation_and_ground_state": ["The learned potential PET-MAD, first guess at the structure, which DFT may not use (16 atoms): 9 s on 4 vCPUs (AMD EPYC).", "r²SCAN single point, 5 runs (16 atoms, spin-polarised): from 3.4 min (32 k-points, light settings) to 20 min (36 k-points) on 4 vCPUs (Intel Xeon), summing to 41 min.", "r²SCAN single point, 6 runs (spin-polarised): from 76 s (32 atoms, 18 k-points, light settings) to 9.4 min (16 atoms, 112 k-points) on 16 vCPUs (Intel Xeon), summing to 33 min.", "r²SCAN relaxation, with its SCF unconverged (16 atoms, 60 k-points, spin-polarised): 4.8 min on 16 vCPUs (Intel Xeon).", "r²SCAN relaxation (16 atoms, 60 k-points, spin-polarised, 10 steps): 42 min on 16 vCPUs (Intel Xeon).", "r²SCAN single point (16 atoms, 36 k-points, light settings): 27 s on 4 vCPUs (Intel Xeon).", "r²SCAN single point, 8 runs (spin-polarised): from 19 s (16 atoms, 36 k-points, light settings) to 2.2 min (32 atoms, 56 k-points) on 16 vCPUs (Intel Xeon), summing to 8.0 min.", "r²SCAN single point with band energies, 3 runs (16 atoms, spin-polarised): from 4.9 min (36 k-points, bands at 17 k-points) to 11 min (112 k-points, bands at 126 k-points) on 16 vCPUs (Intel Xeon), summing to 24 min.", "r²SCAN+SOC single point with band energies, 2 runs (16 atoms, 36 k-points): 27 min (bands at 17 k-points) and 60 min (with a search for the band edges over many further k-points) on 16 vCPUs (Intel Xeon).", "Together these used 55 vCPU-hours."]}}